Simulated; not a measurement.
{"layers_of": "CH3O", "formula": "CH3O", "series": "Only the coverage changes.", "face": "ZrSi₂(021)", "about": "Part of a network of reactions for the thermal atomic layer deposition of ZrSi2 on itself. The slab was cut from the crystal at rev-vdW-DF2's lattice (a = 3.698, b = 14.789, c = 3.674 Å), and is 8.9 Å thick, with its lowest 56% of atoms held and Si outermost. In rev-vdW-DF2 it had the lowest surface energy, by only 2.8%, of 36 endings of 9 low-index faces that aren't polar, each in its smallest cell, at chemical potentials midway between those of the film's equilibria with its two neighbouring solids. In rev-vdW-DF2's tests of this slab with Cl, CO and an adatom, a finer k-mesh than the energies' moved an energy of adsorption by up to 0.02 eV (1.3%), a wider cell (where the site was the same) by 0.03 eV (2.3%), and more held layers by 0.10 eV (7.1%), where the percentages are of those energies' mean size. By rev-vdW-DF2's static energies this ending would take up more Si even at the film's Si-poor limit, so a lone fragment here binds to a face that would probably be partly covered.", "method": "Plane-wave PAW DFT in our DFT code. rev-vdW-DF2 made the structures and vibrations, from starts that learned potentials proposed, and r²SCAN+rVV10, optB88-vdW and RPBE are single points on those structures. optB88-vdW is close kin to rev-vdW-DF2, so their agreement shows little. RPBE has no dispersion, so it binds large fragments too weakly, to the slab and to each other. A star marks what is adsorbed. Energies are electronic, with no zero-point energy unless they say so. PET-MAD ran with D3 dispersion. The slab is Zr18Si36, with its lowest 30 atoms held, in a cell of 0.92 nm² by 27.5 Å, with a dipole correction. Its k-mesh is 2×2 shifted for structures and 3×3 for energies, which are extrapolated from a Gaussian smearing of 0.2 eV. Each energy had a search for lower electronic states. rev-vdW-DF2's also tested for a magnet, and the other methods have spin only where it found one. Each layer is the lowest that was found with every copy whole and touching the slab, and with no atom of the slab over about 1.8 Å from its site. It has to repeat with the cell, so an order that doesn't fit is missed. Copies may not come within bonding distance, of about 1.25 single bonds, except by metal, Si or B atoms, or as bare P. Nothing here tests a layer against breaking up, or against a compound of the film.", "known_errors": ["Against 9 binding energies of H, O and small molecules on Ru, Rh and Ir, derived from measurements, the mean absolute error was 0.33 eV (29% of the mean size) in rev-vdW-DF2, 0.49 (43%) in r²SCAN+rVV10, 0.33 (29%) in optB88-vdW and 0.29 (25%) in RPBE. In rev-vdW-DF2, all of them were too strong. RPBE's error is mostly that of NH₃ and two alkanes, which it binds too weakly or not at all. In rev-vdW-DF2, 7 differences between them of over 0.2 eV (0.61 on average) were 25% off, and 100% had the right sign. So rev-vdW-DF2 missed our pass mark (0.2 eV and 25%, with differences under 50% off and 85% right in sign). Trends between faces are barely tested. No measured case had a halogen, a precursor or a large ligand, or was on Mo or a compound.", "Against the 7 densest layers seen in vacuum on Ru and Rh, the mean absolute error was 0.10 of a layer (17% of the mean size) in rev-vdW-DF2, 0.14 (23%) in r²SCAN+rVV10, 0.10 (17%) in optB88-vdW and 0.08 (14%) in RPBE. Ours end where one more molecule binds by under 30 kT, partly at assumed temperatures, and Cl's and Br's were 56% and 31% too dense in rev-vdW-DF2, though slow sticking may limit the measured ones. Against 2 measured falls of binding with coverage on Ru, the mean absolute error was 0.18 eV (41% of the mean size) in rev-vdW-DF2, 0.15 (34%) in r²SCAN+rVV10, 0.18 (40%) in optB88-vdW and 0.07 (16%) in RPBE. So rev-vdW-DF2 met our pass mark (20% in the layers, and 0.2 eV and 50% in the falls). No measured case was of a large ligand, or on Mo or a compound.", "For 42 random fragments and faces, a search twice as long from another seed differed by 0.010 eV a copy on average over 216 counts (4% of their mean change with coverage), and 0.24 at worst, where no atom of the slab had moved by over 0.8 Å. Where one had, it was 0.037 eV a copy on average over 69 counts (11% of their mean change with coverage), and 0.23 at worst.", "In 54 random cases with no spin in the narrower cells, VASP's r²SCAN+rVV10 gave the changes in a copy's mean energy with coverage within 0.011 eV of this program's on average (2.4% of their mean size), and 0.05 eV at worst."], "search": "At each count the learned potential PET-MAD began 64 to 96 relaxations, of ordered and random arrangements and of changes to the lowest. Another learned potential also ranked the lowest, with short anneals. DFT relaxed up to 5 of each count, and a lower one may exist.", "reaction": "CH4(g) + H2O(g) → CH3O* + 1.5 H2(g)", "how_to_read": "A further copy's energy is the mean for those added since the row before. Structures have z from the clean slab's highest atom, and leave out H. Distances between copies leave out H. Only the last listed copy vibrates, with everything else still, and it needn't be a typical one.", "clean_face_in_rev-vdW-DF2": {"sides_Å": [[9.95, 0.0], [-3.76, 9.21]], "repeats_of_its_smallest_cell": 3, "work_function_eV": 4.95, "highest_atoms_Å": "Si 7.22 1.83 -2.34; Si -0.66 4.90 -2.34; Si 1.40 7.97 -2.34; Si 4.32 6.01 -1.93; Si -3.57 9.08 -1.93; Si 2.26 2.94 -1.93; Zr 6.62 4.46 -1.29; Zr -1.27 7.53 -1.29; Zr 4.56 1.40 -1.29; Zr -0.40 2.49 -1.06; Zr 1.67 5.56 -1.06; Zr 3.73 8.63 -1.06; Si 3.88 4.08 -0.41; Si 5.93 7.15 -0.41; Si 1.81 1.01 -0.41; Si 7.02 1.96 0.00; Si -0.86 5.03 0.00; Si 1.20 8.10 0.00"}, "layers": [{"copies": 1, "per_nm²": 1.1, "each_further_copy_eV": {"rev-vdW-DF2": -0.5, "r²SCAN+rVV10": -0.5, "optB88-vdW": -0.6, "RPBE": 0.24, "range": "0.84 eV, 183% of their mean size (0.10 eV without RPBE)", "signs": "differ, but only by RPBE's"}, "in_rev-vdW-DF2": {"copies_by_their_bonds": {"O to 1 Si and 1 Zr": 1}, "bonds_to_the_slab_Å": {"O–Si": "1.75", "O–Zr": "2.25"}, "mean_bader_charge_e": -0.81, "work_function_eV": 4.33, "largest_move_of_a_slab_atom_Å": 0.25, "the_last_copy's_wavenumbers_cm-1": "64 92 123 186 309 447 1001 1129 1151 1417 1431 1437 2929 3010 3033", "structure_Å": "C 3.27 5.01 1.97; O 2.94 4.67 0.62"}}, {"copies": 3, "per_nm²": 3.3, "each_further_copy_eV": {"rev-vdW-DF2": -0.3, "r²SCAN+rVV10": -0.28, "optB88-vdW": -0.4, "RPBE": 0.54, "range": "0.94 eV, 247% of their mean size (0.12 eV without RPBE)", "signs": "differ, but only by RPBE's"}, "mean_of_all_copies_eV": {"rev-vdW-DF2": -0.37, "r²SCAN+rVV10": -0.36, "optB88-vdW": -0.47, "RPBE": 0.44}, "in_rev-vdW-DF2": {"copies_by_their_bonds": {"O to 1 Si and 1 Zr": 3}, "bonds_to_the_slab_Å": {"O–Si": "1.77", "O–Zr": "2.29"}, "to_the_nearest_other_copy_Å": "3.36", "mean_bader_charge_e": -0.82, "work_function_eV": 3.36, "largest_move_of_a_slab_atom_Å": 0.28, "the_last_copy's_wavenumbers_cm-1": "80 122 142 196 302 437 1009 1134 1151 1414 1426 1446 2928 3001 3044", "structure_Å": "C 3.35 5.08 1.94; O 2.96 4.63 0.64; C 5.42 8.14 1.94; O 5.03 7.70 0.64; C 1.26 2.03 1.94; O 0.89 1.56 0.64"}}, {"copies": 4, "per_nm²": 4.4, "mean_of_all_copies_eV": {"rev-vdW-DF2": -0.21, "r²SCAN+rVV10": -0.2, "optB88-vdW": -0.34, "RPBE": 0.56}, "in_rev-vdW-DF2": {"copies_by_their_bonds": {"O to 1 Si and 1 Zr": 2, "O to 1 Si": 1, "O to 1 Si and 2 Zr": 1}, "bonds_to_the_slab_Å": {"O–Si": "1.67 to 1.83", "O–Zr": "2.28 to 2.64"}, "to_the_nearest_other_copy_Å": "2.62 to 3.73", "mean_bader_charge_e": -0.84, "work_function_eV": 3.5, "largest_move_of_a_slab_atom_Å": 1.1, "the_last_copy_is_bonded": "O to 1 Si and 2 Zr", "the_last_copy's_wavenumbers_cm-1": "107 169 211 279 308 432 917 1130 1143 1408 1418 1429 2938 3020 3041", "structure_Å": "C 3.35 5.10 1.91; O 2.95 4.64 0.61; C 7.09 4.49 2.88; O 7.13 3.18 2.32; C 4.88 1.32 2.17; O 5.38 1.83 0.93; C 8.67 0.93 1.85; O 8.08 1.43 0.61"}}, {"copies": 6, "per_nm²": 6.6, "mean_of_all_copies_eV": {"rev-vdW-DF2": -0.13, "r²SCAN+rVV10": -0.12, "optB88-vdW": -0.26, "RPBE": 0.7}, "in_rev-vdW-DF2": {"copies_by_their_bonds": {"O to 1 Si and 1 Zr": 5, "O to 1 Si": 1}, "bonds_to_the_slab_Å": {"O–Si": "1.69 to 1.81", "O–Zr": "2.29 to 2.56"}, "to_the_nearest_other_copy_Å": "2.54 to 3.12", "mean_bader_charge_e": -0.83, "work_function_eV": 2.87, "largest_move_of_a_slab_atom_Å": 1.24, "the_last_copy_is_bonded": "O to 1 Si and 1 Zr", "the_last_copy's_wavenumbers_cm-1": "152 182 197 264 293 476 999 1132 1145 1412 1433 1451 2901 2981 3018", "structure_Å": "C 3.20 5.08 1.92; O 2.93 4.61 0.60; C 7.56 4.33 3.02; O 6.76 3.33 2.41; C 1.47 2.15 1.88; O 0.96 1.59 0.66; C 4.91 1.17 2.19; O 5.26 1.86 0.98; C 8.42 1.08 2.02; O 7.95 1.56 0.74; C 5.62 7.30 2.02; O 5.20 7.65 0.70"}}, {"copies": 7, "per_nm²": 7.6, "mean_of_all_copies_eV": {"rev-vdW-DF2": -0.06, "r²SCAN+rVV10": -0.05, "optB88-vdW": -0.2, "RPBE": 0.78}, "in_rev-vdW-DF2": {"copies_by_their_bonds": {"O to 1 Si and 1 Zr": 4, "O to 1 Si": 2, "O to 1 Si and 2 Zr": 1}, "bonds_to_the_slab_Å": {"O–Si": "1.67 to 1.85", "O–Zr": "2.32 to 2.48"}, "to_the_nearest_other_copy_Å": "2.55 to 3.09", "mean_bader_charge_e": -0.84, "work_function_eV": 2.84, "largest_move_of_a_slab_atom_Å": 1.53, "the_last_copy_is_bonded": "O to 1 Si and 1 Zr", "the_last_copy's_wavenumbers_cm-1": "162 181 208 274 327 474 994 1129 1155 1417 1435 1463 2918 2988 3011", "structure_Å": "C 4.82 1.34 2.14; O 5.41 1.87 0.94; C 7.02 3.92 3.65; O 6.35 3.72 2.43; C 0.59 3.92 1.82; O 0.17 4.30 0.48; C 8.27 1.23 2.01; O 8.13 2.24 1.01; C 3.51 5.14 1.88; O 3.03 4.64 0.62; C -0.97 6.89 2.60; O -1.50 5.77 1.91; C 5.66 7.57 2.00; O 5.15 7.66 0.66"}}, {"copies": 8, "per_nm²": 8.7, "mean_of_all_copies_eV": {"rev-vdW-DF2": 0.01, "r²SCAN+rVV10": 0.01, "optB88-vdW": -0.13, "RPBE": 0.89}, "in_rev-vdW-DF2": {"copies_by_their_bonds": {"O to 1 Si and 1 Zr": 5, "O to 1 Si": 2, "O to 1 Si and 2 Zr": 1}, "bonds_to_the_slab_Å": {"O–Si": "1.68 to 1.86", "O–Zr": "2.34 to 2.46"}, "to_the_nearest_other_copy_Å": "2.56 to 3.02", "mean_bader_charge_e": -0.84, "work_function_eV": 2.61, "largest_move_of_a_slab_atom_Å": 1.56, "the_last_copy_is_bonded": "O to 1 Si and 1 Zr", "the_last_copy's_wavenumbers_cm-1": "144 204 230 232 314 478 1008 1129 1173 1423 1437 1447 2910 2979 3079", "structure_Å": "C -1.11 6.80 2.79; O -1.68 5.80 1.97; C 1.51 1.28 2.07; O 1.04 1.47 0.74; C 8.15 1.09 1.78; O 8.13 2.32 1.05; C 6.99 3.72 3.66; O 6.31 3.77 2.43; C 4.94 1.38 2.20; O 5.47 1.85 0.95; C 5.54 7.50 2.03; O 5.12 7.59 0.67; C 0.54 4.22 1.86; O 0.09 4.44 0.51; C 3.49 5.15 1.86; O 3.02 4.61 0.62"}}, {"copies": 9, "per_nm²": 9.8, "mean_of_all_copies_eV": {"rev-vdW-DF2": 0.09, "r²SCAN+rVV10": 0.1, "optB88-vdW": -0.05, "RPBE": 0.98}, "in_rev-vdW-DF2": {"copies_by_their_bonds": {"O to 1 Si and 1 Zr": 5, "O to 1 Si": 3, "O to 1 Si and 2 Zr": 1}, "bonds_to_the_slab_Å": {"O–Si": "1.68 to 1.85", "O–Zr": "2.35 to 2.46"}, "to_the_nearest_other_copy_Å": "2.56 to 2.97", "mean_bader_charge_e": -0.83, "work_function_eV": 2.7, "largest_move_of_a_slab_atom_Å": 1.58, "the_last_copy_is_bonded": "O to 1 Si and 2 Zr", "the_last_copy's_wavenumbers_cm-1": "204 266 291 349 430 447 964 1137 1152 1391 1436 1466 2974 3048 3148", "structure_Å": "C 8.06 1.01 1.62; O 8.12 2.30 1.03; C 4.60 1.72 2.05; O 5.46 1.90 0.91; C 5.60 7.43 2.01; O 5.14 7.54 0.66; C -1.45 6.51 3.07; O -1.70 5.63 2.00; C 3.53 5.20 1.81; O 3.04 4.59 0.61; C 1.68 7.94 2.98; O 0.86 7.85 1.84; C 7.01 3.52 3.67; O 6.33 3.74 2.45; C 1.35 1.20 2.14; O 1.05 1.50 0.77; C 0.57 4.21 1.87; O 0.12 4.42 0.52"}}, {"copies": 10, "per_nm²": 10.9, "mean_of_all_copies_eV": {"rev-vdW-DF2": 0.25, "r²SCAN+rVV10": 0.25, "optB88-vdW": 0.11, "RPBE": 1.17}, "in_rev-vdW-DF2": {"copies_by_their_bonds": {"O to 1 Si and 1 Zr": 5, "O to 1 Si": 4, "O to 1 Si and 2 Zr": 1}, "bonds_to_the_slab_Å": {"O–Si": "1.68 to 1.81", "O–Zr": "2.23 to 2.68"}, "to_the_nearest_other_copy_Å": "2.47 to 2.99", "mean_bader_charge_e": -0.83, "work_function_eV": 2.56, "largest_move_of_a_slab_atom_Å": 1.74, "the_last_copy_is_bonded": "O to 1 Si", "the_last_copy's_wavenumbers_cm-1": "185 205 242 255 339 520 1001 1120 1143 1408 1442 1462 2922 2977 3001", "structure_Å": "C 4.23 1.91 1.77; O 5.29 1.64 0.86; C 4.57 6.96 1.64; O 5.07 7.71 0.53; C 2.69 4.67 1.98; O 2.83 4.63 0.57; C 6.45 2.23 3.63; O 6.78 2.98 2.47; C -3.59 5.42 3.72; O -2.94 5.82 2.56; C 1.13 7.64 2.98; O 1.46 8.36 1.82; C 1.06 1.71 2.13; O 0.98 1.62 0.70; C 8.27 0.75 1.90; O 7.94 1.39 0.64; C -1.74 8.00 1.89; O -1.39 6.94 1.00; C -0.54 4.50 3.22; O -0.75 4.49 1.81"}}, {"copies": 11, "per_nm²": 12.0, "mean_of_all_copies_eV": {"rev-vdW-DF2": 0.48, "r²SCAN+rVV10": 0.48, "optB88-vdW": 0.34, "RPBE": 1.45}, "in_rev-vdW-DF2": {"copies_by_their_bonds": {"O to 1 Si": 6, "O to 1 Si and 1 Zr": 3, "C to 1 Zr; O to 1 Si and 1 Zr": 1, "O to 1 Si and 2 Zr": 1}, "bonds_to_the_slab_Å": {"C–Zr": "2.83", "O–Si": "1.66 to 1.81", "O–Zr": "2.18 to 2.52"}, "to_the_nearest_other_copy_Å": "2.52 to 2.83", "mean_bader_charge_e": -0.83, "work_function_eV": 2.47, "largest_move_of_a_slab_atom_Å": 1.35, "the_last_copy_is_bonded": "O to 1 Si and 2 Zr", "the_last_copy's_wavenumbers_cm-1": "251 267 315 402 449 599 926 1125 1167 1400 1458 1514 3018 3119 3192", "structure_Å": "C -0.50 7.56 2.65; O -0.11 7.89 1.31; C 1.95 4.77 1.55; O 2.94 5.04 0.53; C 6.21 7.08 2.15; O 5.52 7.43 0.94; C 6.75 3.15 3.23; O 6.48 2.76 1.92; C -0.44 4.40 3.01; O -1.18 4.84 1.90; C 1.47 9.40 3.98; O 1.58 9.48 2.59; C 3.02 7.37 2.13; O 2.58 7.93 0.88; C 4.35 4.93 3.69; O 4.73 4.77 2.35; C 1.10 0.69 1.52; O 1.21 1.71 0.53; C 3.52 2.26 2.18; O 3.91 2.70 0.87; C 8.30 0.91 2.01; O 8.14 1.19 0.59"}}, {"copies": 12, "per_nm²": 13.1, "mean_of_all_copies_eV": {"rev-vdW-DF2": 0.67, "r²SCAN+rVV10": 0.68, "optB88-vdW": 0.53, "RPBE": 1.71}, "in_rev-vdW-DF2": {"copies_by_their_bonds": {"O to 1 Si": 5, "O to 1 Si and 1 Zr": 5, "O to 1 Si and 2 Zr": 2}, "bonds_to_the_slab_Å": {"O–Si": "1.70 to 1.79", "O–Zr": "2.27 to 2.65"}, "to_the_nearest_other_copy_Å": "2.48 to 2.64", "mean_bader_charge_e": -0.83, "work_function_eV": 2.13, "largest_move_of_a_slab_atom_Å": 1.49, "the_last_copy_is_bonded": "O to 1 Si and 2 Zr", "the_last_copy's_wavenumbers_cm-1": "244 298 340 432 496 566 971 1103 1138 1407 1449 1514 3169 3258 3310", "structure_Å": "C 1.63 0.65 2.46; O 1.44 1.22 1.17; C 0.44 8.43 3.31; O 0.29 8.27 1.93; C 5.14 5.20 3.44; O 5.04 5.20 2.05; C 0.60 5.41 4.08; O -0.05 5.58 2.85; C 2.71 7.20 1.83; O 2.35 7.50 0.46; C 7.07 1.14 3.44; O 6.89 1.03 2.05; C 5.37 8.38 1.59; O 4.99 7.60 0.47; C 4.35 2.06 2.04; O 4.61 2.72 0.80; C 2.52 4.14 1.73; O 3.06 4.80 0.59; C -0.09 2.90 2.47; O -0.17 3.56 1.21; C -2.23 6.78 1.70; O -1.40 6.09 0.76; C 7.22 3.61 1.83; O 7.34 3.15 0.47"}}], "denser_layers": "With 13 copies PET-MAD's relaxations left no such layer: one of the slab's atoms left its site (28 starts); two copies came within bonding distance (3 starts); a copy rose out of contact with the slab (1 start). DFT didn't try that count. So the last row is where the search ended, and a real layer may saturate before or after it.", "unevenness": "In rev-vdW-DF2 these counts lie above patches of a thinner and a denser layer: 4 (0.16 eV a cell). Either the copies gather into islands, or the denser layer rebuilds the face, or the cell or the search missed a lower arrangement.", "lower_structures": ["In rev-vdW-DF2, with 11 in the cell, a start in which one of the slab's atoms left its site ended 2.51 eV a cell lower, so that layer is at best metastable.", "In rev-vdW-DF2, with 12 in the cell, a start in which one of the slab's atoms left its site ended 4.74 eV a cell lower, so that layer is at best metastable."], "whether_the_methods_agree_on_further_copies": {"margin_eV": 0.05, "on_each_member's_sign": {"agree": 0, "disagree": 2}, "on_each_pair's_order": {"agree": 1, "disagree": 0}}, "doubts": ["Some of these results are doubtful; see the notes after them."], "notes_on_the_results": {"doubts": ["With 4, 6, 7, 8, 9, 10, 11, 12 in the cell, atoms of the slab move by up to 1.7 Å, which the listed structures don't show. So those energies include a lifting of atoms or a rebuilding of the face, which wasn't searched for itself. They can lie several eV a cell above the lowest, so no further copy's energy is listed between such a row and the next."]}, "run_times": ["a search for a fragment's layers with the learned potential PET-MAD (129 atoms): 5,989 s on 16 vCPUs (AMD EPYC).", "anneals by molecular dynamics, and relaxations with a learned potential, and not DFT, 10 runs (59 to 114 atoms): 97 to 131 s each on one shared H100.", "relaxations with a learned potential, and not DFT, 10 runs (59 to 114 atoms): 2 to 3 s each on one shared H100.", "rev-vdW-DF2 relaxation of a slab in our DFT code, 43 runs (54 to 114 atoms): 18 to 567 s each on 16 vCPUs (AMD EPYC, Intel Xeon).", "rev-vdW-DF2 single point on a slab in our DFT code, with a search for lower electronic states, 12 runs (54 to 114 atoms): 10 to 732 s each on 16 vCPUs (AMD EPYC, Intel Xeon).", "r²SCAN+rVV10 single point on a slab in our DFT code, with a search for lower electronic states, 11 runs (54 to 114 atoms): 79 to 596 s each on 16 vCPUs (AMD EPYC, Intel Xeon).", "optB88-vdW single point on a slab in our DFT code, with a search for lower electronic states, 11 runs (54 to 114 atoms): 33 to 166 s each on 16 vCPUs (AMD EPYC, Intel Xeon).", "RPBE single point on a slab in our DFT code, with a search for lower electronic states, 11 runs (54 to 114 atoms): 25 to 60 s each on 16 vCPUs (AMD EPYC, Intel Xeon).", "rev-vdW-DF2 force constants of an adsorbate by finite differences in our DFT code, 10 runs (59 to 114 atoms): 271 to 792 s each on 16 vCPUs (AMD EPYC, Intel Xeon)."]}